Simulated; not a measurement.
{"formula": "RbFeSeS", "space_group": "Immm", "property": "band gap", "method": {"name": "HSE06, without phonons or spin–orbit coupling", "program": "dft", "known_error": "In our tests on 44 magnetic insulators of 3d metals, HSE06 missed the measured gap, mostly an edge of absorption, by 0.7 eV on average, and was usually too wide."}, "notes": ["HSE06's band edges were sought on its k-mesh, at points where the ground state's bands lie at or near their edges, and where its own levels pointed to a narrower gap. So a place that symmetry doesn't fix is usually taken from those bands, and is only rough.", "HSE06 can open a false gap in a magnetic chalcogenide, pnictide or intermetallic compound of V, Cr, Fe, Co or Ni that is really a metal, or make a real gap far too wide: in one of our tests three times the measured one.", "Coordinates of k are in the reciprocal axes of the conventional cell.", "The remaining notes are on the crystal's structure and ground state.", "r²SCAN+rVV10 can choose the wrong magnetic order, or give one to a crystal that really has none."], "values": {"band_gap_eV": 2.26, "gap_type": "indirect", "valence_top_at": "zone-boundary point k = (0.5, 0, 0.5)", "conduction_bottom_at": "zone-boundary point k = (0, 0, 1)", "least_direct_gap_eV": 2.49, "least_direct_gap_at": "near k = (0.44, 0, 0)"}, "structure": {"cell": {"a": 5.487, "b": 6.958, "c": 11.582}, "sites": [["Rb", "4i", 0, 0, 0.3353], ["Fe", "4e", 0.2436, 0, 0], ["Se", "4j", 0.5, 0, 0.1643], ["S", "4g", 0, 0.2534, 0]], "relaxed_in": "r²SCAN+rVV10", "starting_structure": "a calculated one from the Open Quantum Materials Database"}, "ground_state": {"method": "r²SCAN+rVV10", "program": "dft", "energy_above_hull_meV_per_atom": 20, "band_gap_eV": 1.27, "magnetic_order": "antiferromagnetic"}, "run_times": {"this_property": ["HSE06 single point with band energies (8 atoms, 32 k-points, bands at 6 k-points, spin-polarised): 42 s on 16 vCPUs (Intel Xeon)."]}}